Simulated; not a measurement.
{"formula": "HfPdAs", "space_group": "P-62m", "property": "Raman spectrum", "method": {"name": "harmonic modes at Γ, from force constants by perturbation theory in r²SCAN", "program": "The DFT code, with our own scripts for the modes and their symmetries", "known_error": "In our tests on 8 metals, half of 23 measured Raman lines were met within 2.1%, but three were 13 to 15% off."}, "notes": ["Only a few kinds of bond are examined in naming a mode's motion, so it may also stretch others.", "The lines' areas aren't calculated.", "The k-points can move a metal's low modes far: in our tests a denser mesh raised one by half in one metal, and made a large imaginary one real in another.", "The values leave out spin–orbit coupling."], "caution": "Some of these results are doubtful; see the notes after them.", "values": {"lines_allowed_by_symmetry": 10, "strongest_line_cm-1": null, "strongest_line_percent_of_area": null, "strongest_line_efficiency_1e-9_per_cm_per_sr": null, "total_efficiency_1e-9_per_cm_per_sr": null, "lines": [{"frequency_cm-1": 58, "symmetry": "E′", "kinetic_energy_and_motion": "Hf 64%, Pd 20%, As 16%"}, {"frequency_cm-1": 82, "symmetry": "E′", "kinetic_energy_and_motion": "Pd 52%, Hf 29%, As 20%"}, {"frequency_cm-1": 93, "symmetry": "E″", "kinetic_energy_and_motion": "Pd 95%"}, {"frequency_cm-1": 113, "symmetry": "A1′", "kinetic_energy_and_motion": "Hf 83%, Pd 17%"}, {"frequency_cm-1": 120, "symmetry": "E″", "kinetic_energy_and_motion": "Hf 95%"}, {"frequency_cm-1": 124, "symmetry": "E′", "kinetic_energy_and_motion": "Pd 50%, Hf 39%"}, {"frequency_cm-1": 159, "symmetry": "A1′", "kinetic_energy_and_motion": "Pd 83%, Hf 17%"}, {"frequency_cm-1": 187, "symmetry": "E′", "kinetic_energy_and_motion": "As 78%; stretches Pd–As"}, {"frequency_cm-1": 225, "symmetry": "E′", "kinetic_energy_and_motion": "As 78%, Pd 19%; stretches Pd–As"}, {"frequency_cm-1": 243, "symmetry": "E′", "kinetic_energy_and_motion": "As 77%, Pd 22%; stretches Pd–As"}], "optical_modes_by_where_symmetry_allows_them": {"Raman": "2A1′ + 2E″", "infrared": "3A2″", "Raman and infrared": "6E′", "neither Raman nor infrared": "A1″ + 2A2′"}}, "structure": {"cell": {"a": 6.697, "c": 3.934}, "sites": [["Hf", "3f", 0.4027, 0, 0], ["Pd", "3g", 0.7342, 0, 0.5], ["As", "1a", 0, 0, 0], ["As", "2d", "1/3", "2/3", 0.5]], "relaxed_in": "r²SCAN", "starting_structure": "a calculated one from the Materials Cloud three-dimensional crystals database, as copied in the data set Massive Atomic Diversity"}, "ground_state": {"method": "r²SCAN", "program": "dft", "energy_above_hull_meV_per_atom": 111, "magnetic_order": "none"}, "notes_on_the_results": {"notes": ["In r²SCAN the crystal has no gap, so any laser would be in resonance.", "A separate calculation of its harmonic spectrum, by frozen waves, found no imaginary mode at its own wavevectors.", "The remaining notes are on the crystal's structure and ground state.", "Another structure of this formula, one built by analogy with a form of HfNiAs, in space group Pnma, lies 14 meV per atom below the crystal."]}, "run_times": {"this_property": ["r²SCAN DFPT Γ-point phonons with their ground state (9 atoms, 832 k-points): 26 min on 16 vCPUs (AMD EPYC)."]}}